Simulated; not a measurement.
{"formula": "NaCa2IO6", "space_group": "P2_1/c", "property": "point defect", "of": {"defect": "Dy on Ca's site"}, "method": {"name": "r²SCAN supercell at one k-point, searched from several starting structures in PBEsol, corrected for its size, and set against HSE06's band edges, with the 4f electrons of Dy held in the core, as many as Dy³⁺ has", "program": "VASP 6.6.1, with our DFT code for the band edges and the permittivity, and pydefect 0.10.1 for the correction", "known_error": "This sort of defect wasn't checked systematically, but donors' levels deeper than 0.1 eV were 0.4 eV from measured ones on average, and anion vacancies' 0.6 eV; any level at which the 4f shell of Dy gains or loses an electron is missing, and so is any charge that needs one; formation energies were 0.5 eV off for Schottky and Frenkel pairs, nearly all in halides, and a like calculation of neutral oxygen vacancies was 0.8 eV off."}, "notes": ["Charges from +1 to −1 were calculated, in a supercell of 80 atoms whose images lie 11.0 Å apart. There, at one mean-value k-point, away from Γ, VASP relaxed eleven defect structures with PBEsol, and then, with r²SCAN, the best at each charge that the defect held. A relaxation stops, often at its first step in the second functional, once it is predicted to gain under 4 meV more in the first or 8 meV in the second, and that gain is counted. One that runs out of steps may have up to 50 meV left. The size correction (after Kumagai and Oba) uses a static permittivity of 8.8 to 12.4 by axis.", "The 4f electrons of Dy are held in the core, so any band edge, level or trapping that they would bring is left out.", "This Dy has its usual valence at a charge of +1, so at −1 the last electrons may be trapped on the host's atoms beside it. Only the nearest neighbours are listed, so longer bonds may be left out. HSE06 often makes so wide a gap too narrow, by a few tenths of an eV or, in the widest, by over 2 eV, so levels may lie further from one edge or both than is given, and one just inside the true gap may be missed. The edges' error also passes into the formation energies of charged states, and of those with a shallow or localised carrier.", "The remaining notes are on the crystal's structure and ground state.", "The gap in r²SCAN is typically 20 to 30% too narrow, by our tests."], "caution": "Some of these results are doubtful; see the notes after them.", "values": {"host_band_gap_eV": 4.89, "stable_charges": null, "transition_levels": [{"charges": "+1/0", "above_valence_band_eV": null, "below_conduction_band_eV": null}], "formation_energy_with_fermi_level_at_valence_band_top_eV": {"+1": -1.77, "0": null}, "formation_energy_with_fermi_level_in_mid_gap_eV": 0.67, "growth_for_these_energies": {"chemical_potentials_from_elements_at_0_K_eV": {"Dy": -8.39, "Ca": -5.51}, "in_equilibrium_with": ["I₂ gas at 1000 K and 1 bar", "solid Na₅IO₆ from the Materials Project", "solid CaO from the Materials Project", "solid Dy₂O₃ from the Materials Project"]}}, "structure": {"cell": {"a": 5.517, "b": 5.797, "c": 9.566, "beta": 124.07}, "sites": [["Na", "2a", 0, 0, 0], ["Ca", "4e", 0.2246, 0.0593, 0.7436], ["I", "2d", 0.5, 0, 0.5], ["O", "4e", 0.1769, 0.1749, 0.4543], ["O", "4e", 0.2636, 0.7333, 0.4276], ["O", "4e", 0.3933, 0.0565, 0.2789]], "relaxed_in": "r²SCAN", "starting_structure": "a calculated one from the Materials Project"}, "ground_state": {"method": "r²SCAN", "program": "our DFT code", "energy_above_hull_meV_per_atom": 0, "magnetic_order": "none"}, "notes_on_the_results": {"notes": ["Aligned by the mean electrostatic potential, HSE06's valence-band top lies 0.84 eV below r²SCAN's, and its conduction-band bottom 0.38 eV above r²SCAN's, whose gap is 3.66 eV with the supercell's settings. These values leave out spin–orbit coupling, which hardly changes the ground state's gap. Unless it is said below, a deep level stays put while those edges move, so its depth changes by that edge's shift.", "The level (+1/0) isn't settled: at a charge of 0, the search for a trapped electron found only one that has at most a quarter of its orbital on any one atom, and whose depth this method can't give. Such a carrier can still be a small polaron that one atom shares with its neighbours. By r²SCAN or r²SCAN+rVV10, with the self-interaction taken out, most that we examined had over two thirds of their orbital on seven atoms.", "At a charge of +1, it has 7 O at 2.29 to 2.57 Å, where Ca had 7 O at 2.33 to 2.71 Å. At a charge of −1, it has 7 O at 2.17 to 2.60 Å, where Ca had 7 O at 2.33 to 2.71 Å.", "By these energies the crystal can't form from I₂ and O₂ at 1000 K and 1 bar (−1.06 eV for I and −1.10 eV for O), so the growth that needs the least of those gases is taken, whether or not it is the best. The competing phases have Dy only as trivalent, so a real phase with another valence could raise the defect's least cost.", "These further numbers aren't settled. A state at a charge of 0 isn't counted, since a carrier might trap itself more deeply. If it is counted, then by r²SCAN's own states, at +1, 0 and −1, the metastable (+1/0) lies 0.79 eV below the conduction-band bottom. At a charge of 0 the search for a trapped electron found one that is bound by 1.52 eV, but only 23% of it lies on its leading atom. The distortion that traps the electron costs 1.45 eV, so that its light would peak at 1.92 eV.", "At a charge of −1, but for the move of the conduction-band bottom to HSE06's, electrons are bound hardly more deeply than in the perfect crystal, if at all, and may lie on the host. So that charge isn't counted. Whether a charge more negative than 0 is stable isn't known, since that turns on an energy that this method can't give.", "These numbers aren't settled, and are only for information. The charges that came out stable are +1 and −1. With the Fermi level at the valence-band top, the formation energy came out at 3.02 eV or less at a charge of 0 and 6.35 eV at −1. A bound isn't a run's energy, but that of the next charge with a weakly bound carrier added. Counted from the valence-band top, the runs put the level (+1/−1) at 4.06 eV.", "With the Fermi level less than 1.77 eV above the valence-band top its energy is below zero, so it would form until it had pushed the Fermi level back."]}, "run_times": {"this_property": ["Our DFT code, r²SCAN single point (20 atoms, 36 k-points): 14 s on 4 vCPUs (Intel Xeon).", "Our DFT code, HSE06 single point with band energies (20 atoms, 24 k-points, bands at 3 k-points): 67 s on 16 vCPUs (Intel Xeon).", "Our DFT code, r²SCAN single point with band energies (20 atoms, 72 k-points, bands at 4 k-points): 19 s on 4 vCPUs (Intel Xeon).", "Our DFT code, r²SCAN DFPT Γ-point phonons, permittivity and Born charges with their ground state (20 atoms, 36 k-points, further k-points of its own for the field's response): 41 s on 16 vCPUs (AMD EPYC).", "pydefect, finite-size charge corrections, 16 runs: 2 to 3 s each on 4 vCPUs (AMD EPYC), summing to 40 s.", "Its runs, timed or not, include those on the perfect crystal, and any on an element, but not those behind its hull of competing phases."]}}